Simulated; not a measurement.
{"formula": "Zr2Ir2Ga", "space_group": "C2/c", "property": "orbital make-up of the electronic states", "method": {"name": "r²SCAN, with Löwdin's projections of the states", "program": "our DFT code", "known_error": "In our tests on 61 crystals, our DFT code and VASP agreed within 0.05 eV on a centre and 1 point on a share nine times in ten, but another choice of orbitals often changes a share by 10 to 60% of itself, and typically moves a centre by 0.1 eV, or by 0.3 for an early metal's d and 0.7 for a metal's p."}, "notes": ["Our DFT code projects the states on free atoms' orbitals, made orthogonal by Löwdin's method, and our own script averages over energy, so counts and shares are approximate.", "A shell's centre is the mean energy of the middle 80% of its filled states, over all its element's atoms, and its marks are the means around their 10% and 90% points. Its count includes its share of the bonds, so a formally empty shell has one too.", "Energies are from the Fermi level, and states are counted down to −12 eV, or −17 for Zr 4d, Ga 4s and Ga 4p. A shell may have gaps between its marks, so its centre is a mean and needn't be a level. Weight in a distant band can pull a mark far out, and the centre too.", "Densities of states are of both spins, and are converged to about 5%, except beside narrow peaks and in dips. Those at the Fermi level are averaged over about 0.1 eV, so beside a steep edge they take in its tail.", "The rest of the states lies in shells that aren't named, such as most elements' outer s, or in no orbital, as between the atoms. Most metals' empty p shells aren't projected on, so their neighbours' counts and shares take in part of that weight.", "These states are calculated without spin–orbit coupling, which would split Ir 5d."], "structure": {"cell": {"a": 9.549, "b": 5.549, "c": 6.982, "beta": 106.79}, "sites": [["Zr", "8f", 0.1571, 0.1299, 0.1549], ["Ir", "8f", 0.1307, 0.3857, 0.4901], ["Ga", "4e", 0, 0.7148, 0.25]], "relaxed_in": "r²SCAN", "starting_structure": "a calculated one from the Alexandria database"}, "values": {"filled_shells": {"Zr 4d": {"electrons_per_atom": 2.9, "centre_eV": -2.51, "lower_mark_eV": -5.2, "upper_mark_eV": -0.3}, "Ir 5d": {"electrons_per_atom": 8.0, "centre_eV": -3.02, "lower_mark_eV": -4.8, "upper_mark_eV": -1.2}, "Ga 4s": {"electrons_per_atom": 1.2, "centre_eV": -7.32, "lower_mark_eV": -8.9, "upper_mark_eV": -2.3}, "Ga 4p": {"electrons_per_atom": 2.4, "centre_eV": -3.35, "lower_mark_eV": -5.8, "upper_mark_eV": -0.6}}, "states_at_the_fermi_level_per_eV_per_atom": 0.68, "mean_states_per_eV_per_atom_in_ranges_from_the_fermi_level": {"−1.5 to 0 eV": 0.75, "−0.3 to 0 eV": 0.7, "0 to 0.3 eV": 0.59, "0 to 1.5 eV": 0.62}, "shares_at_the_fermi_level_percent": {"Zr 4d": 53, "Ir 5d": 22, "Ga 4p": 13, "Ga 4s": 1, "the rest": 12}, "states_at_the_fermi_level_per_eV_per_atom_of_its_element": {"Zr 4d": 0.9, "Ir 5d": 0.37, "Ga 4s": 0.037, "Ga 4p": 0.43}}, "ground_state": {"method": "r²SCAN", "program": "our DFT code", "energy_above_hull_meV_per_atom": 89, "magnetic_order": "none"}, "notes_on_the_results": {"notes": ["Within 1.5 eV of the Fermi level the density of states, per eV and atom and averaged over about 0.1 eV, is highest (1.04) at −1.30 eV. Within 1.5 eV of the Fermi level it is lowest (0.45) at +0.30 eV."]}, "run_times": {"this_property": ["Our DFT code, r²SCAN single point with density of states (10 atoms, 384 k-points, 1,960-point k-mesh for the density of states): 82 s on 16 vCPUs (Intel Xeon)."]}}